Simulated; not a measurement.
{"formula": "K3HfS3", "space_group": "C2/m", "property": "relaxed structure and formation energy", "method": {"name": "r²SCAN+rVV10", "program": "dft"}, "notes": ["A learned potential took the relaxation's first steps, and DFT finished it. No distortion of lower symmetry was looked for, except any that an order of spins or orbitals brings, so the crystal may be unstable against one.", "The values with spin–orbit coupling rest on a further run, with no atom moved. All the others leave it out.", "The hull is built from a list of measured and predicted phases of these elements, in the same method. Most of those were relaxed by a learned potential and then loosely by DFT, which in a few left the potential's cell as it was.", "In our tests the cohesive energies of 22 transition metals missed by 0.4 eV per atom on average, and a compound carries its elements' errors in proportion.", "A label such as K1 counts that element's sites, in the structure's order.", "The formation energy is relative to bcc K, hcp Hf and orthorhombic S₈.", "Our list of phases has no other structure of this formula, so none was compared."], "caution": "Some of these results are doubtful; see the notes after them.", "structure": {"cell": {"a": 8.639, "b": 12.892, "c": 7.609, "beta": 101.01}, "sites": [["K", "4g", 0, 0.1716, 0], ["K", "4h", 0, 0.2638, 0.5], ["K", "4i", 0.3888, 0, 0.1508], ["Hf", "4i", 0.1742, 0, 0.64], ["S", "4i", 0.097, 0, 0.3078], ["S", "8j", 0.2004, 0.3487, 0.2202]], "relaxed_in": "r²SCAN+rVV10", "before_relaxation": {"source": "a calculated one from the Alexandria database", "space_group": "C2/m", "cell": {"a": 8.759, "b": 13.231, "c": 7.71, "beta": 101.28}, "sites": [["K", "4g", 0, 0.173, 0], ["K", "4h", 0, 0.2639, 0.5], ["K", "4i", 0.3884, 0, 0.155], ["Hf", "4i", 0.1735, 0, 0.6402], ["S", "4i", 0.0963, 0, 0.3101], ["S", "8j", 0.2006, 0.3516, 0.2228]]}}, "values": {"formation_energy_eV_per_atom": -1.497, "energy_above_hull_meV_per_atom": 62, "cohesive_energy_eV_per_atom": 4.17, "band_gap_eV": 0.54, "gap_is_direct": false, "least_direct_gap_eV": 0.73, "density_g_per_cm3": 3.13, "volume_Å3_per_atom": 29.71, "magnetic_order": "none", "formation_energy_with_spin_orbit_eV_per_atom": -1.496, "band_gap_with_spin_orbit_eV": 0.54, "least_direct_gap_with_spin_orbit_eV": 0.74, "dimensions_of_bonding": 3, "is_polar": false, "nearest_neighbours_Å": {"Hf–S": 2.38, "K–S": 2.99}, "neighbours": {"K1": "6 S (2 at 3.15, 2 at 3.21 and 2 at 3.35 Å) [KS₆ octahedron, angles 73 to 101°]", "K2": "6 S (2 at 3.18, 2 at 3.35 and 2 at 3.86 Å) and 2 Hf at 3.79 Å", "K3": "5 S (1 at 2.99, 2 at 3.29 and 2 at 3.40 Å) and 1 K at 3.26 Å", "Hf": "4 S (2 at 2.38, 1 at 2.45 and 1 at 2.49 Å) [HfS₄, with angles of 95, 107, 110 and 118°]", "S1": "2 Hf at 2.45 and 2.49 Å (85° apart) and 5 K (1 at 2.99, 2 at 3.21 and 2 at 3.86 Å)", "S2": "1 Hf at 2.38 Å and 6 K at 3.15 to 3.40 Å"}, "shortest_distances_of_other_pairs_Å": {"Hf–Hf": 3.34}, "lowest_mixture_of_other_formulas": [{"formula": "K4HfS4", "space_group": "P-1", "share_of_atoms": 0.857, "formation_energy_eV_per_atom": -1.613, "structure_is_by_analogy": true}, {"formula": "Hf2S", "space_group": "P6_3/mmc", "share_of_atoms": 0.071, "formation_energy_eV_per_atom": -1.199, "structure_is_from": "the Materials Project"}, {"formula": "K2S", "space_group": "Fm-3m", "share_of_atoms": 0.071, "formation_energy_eV_per_atom": -1.27, "structure_is_from": "the Materials Project"}], "energy_above_that_mixture_meV_per_atom": 62}, "notes_on_the_results": {"notes": ["With a gap as narrow as this crystal's, r²SCAN+rVV10 can put the wrong valley lowest, as it does in Ge.", "Through its 4 S, Hf shares an edge with 1 Hf. That count leaves out K.", "The relaxed crystal is itself among the listed phases, one from Alexandria.", "No moments survive from a start with parallel spins.", "The band gap is indirect, from the zone-boundary point k = (0.5, 0.5, 0) to Γ. The least direct gap lies at a point near k = (0.38, 0, 0.04). Here k is in the reciprocal axes of the conventional cell.", "At its size, the gap in r²SCAN+rVV10 is typically 20 to 40% too narrow, by our tests, and can be under half the real one."], "on_the_method": {"known_error": "On compounds with a large volume per atom in our tests, it missed measured formation enthalpies by 0.06 eV per atom and volumes by 1.7% on average. Its competing phases and elements may have used any of our builds. Put on one zero, their energies agreed within 0.13 meV per atom in nine of ten, but about one magnetic run in fifty ended in another state."}}, "run_times": {"relaxation_and_ground_state": ["The learned potential PET-MAD, first guess at the structure, which DFT may not use (14 atoms): 21 s on 4 vCPUs (AMD EPYC).", "r²SCAN+rVV10 single point, 3 runs (14 atoms): from 8 s (30 k-points) to 19 s (128 k-points) on 4 vCPUs, summing to 45 s.", "r²SCAN+rVV10 single point (14 atoms, 96 k-points): 10 s on 16 vCPUs (Intel Xeon).", "r²SCAN+rVV10 relaxation (14 atoms, 48 k-points, 6 steps): 4 s on one H100 GPU.", "r²SCAN+rVV10 single point with band energies, 3 runs (14 atoms, 60 k-points): from 13 s (bands at 22 k-points) to 71 s (bands at 118 k-points) on 4 vCPUs, summing to 1.7 min.", "r²SCAN+rVV10+SOC single point with band energies (14 atoms, 30 k-points, bands at 11 k-points): 47 s on 4 vCPUs (Intel Xeon 6975P-C).", "Together these used 17 vCPU-minutes and 4 s of an H100."]}}